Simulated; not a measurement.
{"formula": "CuScS2", "space_group": "P3m1", "property": "surface energy and band edges", "of": {"face": "(1 0 -1 1)", "terminations": ["S, with Sc at 0.31 Å beneath it as cut", "Cu, with S at 0.55 Å beneath it as cut"]}, "method": {"name": "r²SCAN on a slab", "program": "dft"}, "notes": ["The cut breaks 7.9 Sc–S (2.54 to 2.66 Å) and 3.9 Cu–S (2.31 Å) bonds per nm², besides 7.9 Cu–Sc (3.22 Å) contacts, for the two new faces together.", "The slab's two sides differ, so its energy and stress are their means, and any pair of numbers is in the order of the terminations.", "The slab is bare and stoichiometric. A learned potential (PET-OMat) chose its cut.", "The remaining notes are on the crystal's structure and ground state.", "r²SCAN puts Cu's and Ag's filled d levels too high, so such a compound's gap is typically 0.6 to 1.1 eV too narrow, and can close."], "caution": "Some of these results are doubtful; see the notes after them.", "structure": {"cell": {"a": 3.735, "c": 5.997}, "sites": [["Cu", "1a", 0, 0, 0], ["Sc", "1b", "1/3", "2/3", 0.3989], ["S", "1a", 0, 0, 0.6232], ["S", "1c", "2/3", "1/3", 0.1401]], "relaxed_in": "r²SCAN", "starting_structure": "a measured one from the Crystallography Open Database", "slab": {"atoms": 28, "thickness_A": 19.9, "surface_cell": {"a": 3.73, "b": 7.07, "gamma": 74.7}}}, "values": {"mean_surface_energy_J_per_m2": null, "ionisation_energy_eV": null, "electron_affinity_eV": null}, "ground_state": {"method": "r²SCAN", "program": "dft", "energy_above_hull_meV_per_atom": 0, "magnetic_order": "none"}, "notes_on_the_results": {"notes": ["As cut, the slab seems to have an electric field inside, from a polar cut or from charge that passes between its sides, and it wasn't relaxed. Another termination of this face needn't have one. Such a field tilts a slab's levels, and makes its energy depend on its thickness. So its figures are unreliable, and none is given as a value."], "on_the_method": {"known_error": "None applies, since it gives no value."}}, "run_times": {"this_property": ["The learned potential PET-OMat, first guess at the structure, which DFT may not use (4 atoms): 6 s on 4 vCPUs (Intel Xeon).", "The learned potential PET-OMat, screening and relaxations of candidate slabs, 5 runs (at most 128 atoms): from 20 s (1 face) to 1.7 min (12 faces) on 16 vCPUs, summing to 4.5 min.", "r²SCAN single point, 14 runs: from 6 s (4 atoms, 180 k-points) to 78 s (4 atoms, 3,150 k-points) on 4 vCPUs, summing to 6.7 min.", "r²SCAN single point, 15 runs: from 18 s (16 atoms, 225 k-points, cell with vacuum) to 3.5 min (80 atoms, 45 k-points, cell with vacuum) on 16 vCPUs (AMD EPYC), summing to 16 min.", "r²SCAN relaxation in a fixed cell (28 atoms, 10 k-points, cell with vacuum, 4 steps): 74 s on 4 vCPUs (Intel Xeon Platinum 8488C).", "r²SCAN relaxation in a fixed cell, 3 runs (cell with vacuum): from 31 s (40 atoms, 10 k-points, 5 steps) to 1.8 min (80 atoms, 6 k-points, 7 steps) on 16 vCPUs (AMD EPYC), summing to 3.4 min.", "r²SCAN single point with band energies, 2 runs (cell with vacuum): 71 s (40 atoms, 18 k-points, bands at 26 k-points) and 3.1 min (80 atoms, 16 k-points, bands at 15 k-points) on 16 vCPUs (AMD EPYC).", "r²SCAN single point with band energies, 2 runs (4 atoms, bands at 1 k-point): 4 s (144 k-points) and 5 s (243 k-points) on 4 vCPUs (AMD EPYC).", "HSE06 single point with band energies (4 atoms, 243 k-points, bands at 2 k-points): 21 s on 16 vCPUs (Intel Xeon).", "HSE06 single point, 2 runs (cell with vacuum): 8.3 min (28 atoms, 8 k-points) and 77 min (56 atoms, 5 k-points) on 16 vCPUs (AMD EPYC).", "Together these used 31 vCPU-hours.", "These runs were for 6 cuts of its faces together."]}}